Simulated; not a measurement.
{"formula": "Ti2GaC", "space_group": "P6_3/mmc", "property": "vacancy", "of": {"defect": "Ti vacancy", "charge": 0}, "method": {"name": "r²SCAN supercell, relaxed in a fixed cell", "program": "dft", "known_error": "In 25 pure metals the vacancy's energy was 0.3 eV from the measured one on average and up to 1.1 eV off; no alloy or metallic compound was checked, and of magnetic compounds only two oxides, whose O vacancies were 0.3 and 0.9 eV too high."}, "notes": ["It is in a supercell of 96 atoms that repeats every 10.6 Å.", "In the compound the chemical potential of Ti is at most its element's, and wherever it is lower, the vacancy costs less by as much."], "structure": {"cell": {"a": 3.068, "c": 13.356}, "sites": [["Ti", "4f", "1/3", "2/3", 0.5855], ["Ga", "2c", "1/3", "2/3", 0.25], ["C", "2a", 0, 0, 0]], "relaxed_in": "r²SCAN", "starting_structure": "a calculated one from the Materials Project"}, "values": {"formation_energy_with_its_atom_put_in_its_element_eV": 5.47, "the_same_with_no_atom_moved_eV": 5.82, "element_as": "ω-Ti (space group P6/mmm, lower in r²SCAN than its usual form)", "change_of_net_moment_muB": 0.0}, "ground_state": {"method": "r²SCAN", "program": "dft", "energy_above_hull_meV_per_atom": 0, "magnetic_order": "none"}, "notes_on_the_results": {"notes": ["Relaxing moves the nearest atoms: 3 C by 0.11 Å outwards on average.", "A learned potential (PET-OMat) gave DFT its first guess, and found no other low minimum by pushing the atoms around this vacancy."]}, "run_times": {"this_property": ["The learned potential PET-OMat, relaxations of a supercell with a vacancy (95 atoms, 1 defect position): 31 s on 16 vCPUs (Intel Xeon).", "r²SCAN relaxation in a fixed cell, 2 runs (18 k-points): 6.5 min (96 atoms, 4 steps) and 8.7 min (95 atoms, 5 steps) on 16 vCPUs.", "r²SCAN single point, 4 runs (95 atoms): from 82 s (18 k-points) to 7.8 min (180 k-points) on 16 vCPUs (AMD EPYC), summing to 17 min.", "r²SCAN single point, 2 runs (8 atoms): 4 s (216 k-points) and 13 s (2,160 k-points) on 4 vCPUs (Intel Xeon).", "Together these used 8.7 vCPU-hours.", "Its runs, timed or not, include those on the perfect crystal, but not any shared ones behind its element's energy."]}}